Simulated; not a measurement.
{"guest": "P", "face": "C49-TiSi₂(021)", "about": "P in place of Si, from the face inwards. That bears on whether it gathers at the face of a growing film of TiSi2, or is buried in it. The face was cut from the crystal with a = 3.54, b = 13.59, c = 3.57 Å, with Si outermost. By rev-vdW-DF2's static energies this ending would take up more Si even at the film's Si-poor limit, so the real face would probably be partly covered.", "method": "Plane-wave PAW DFT in VASP 6.6.1, with its usual datasets at 450 eV. rev-vdW-DF2 made the structures, from the proposals of the learned potential PET-MAD. RPBE, BEEF-vdW and r²SCAN+rVV10 are single points on those, with all lengths scaled to each one's own lattice. The face is an ideal one, in a small cell with no other defect, and energies are electronic unless they say otherwise. The slab is Ti24Si48, 11.8 Å thick with its lowest 24 atoms held, in a cell of 0.81 nm² by 25.3 Å. Its k-mesh is 2×2 shifted for structures and 4×4 shifted for energies, which are extrapolated from a Gaussian smearing of 0.2 eV, and have a dipole correction. The slab's runs have no spin, and each state was tested for a magnet from one start in rev-vdW-DF2. Against rev-vdW-DF2's, lengths are +0.8% in RPBE, -0.1% in BEEF-vdW, -0.4% in r²SCAN+rVV10. The guest is counted from PH3 less 3/2 H2, in the gas, and the atom that it replaces from solid Si, which needn't be in equilibrium with this compound.", "search": "One Si atom was replaced in each of 4 of its planes, which belong to 2 unlike sublattices. Energies are compared within each. At each site, PET-MAD relaxed 32 starts up to 1.5 Å off the site, and DFT the lowest one or two that stayed within 2.4 Å of it and left the other atoms on theirs. Any structure in which whole planes of the film had slid was set aside, even if lower, since these values are for the unfaulted film. The guest may be lower between the atoms, on top of the face, or where a neighbour has filled the site, none of which is sought here, and nor is any barrier.", "known_errors": ["Our check against measurements, mostly quoted ones, had only lone atoms in pure metals, with no halogen and only two on a lattice site. It added the interstitials' zero-point energies. For the deepest H's energy against the enthalpy of solution in the bulk, in 14 cases (H), rev-vdW-DF2 was off by a mean 0.11 eV (24% of their mean size), and by 21% in the changes between them, which met our mark. The first figure is 42% in RPBE, 52% in BEEF-vdW and 23% in r²SCAN+rVV10. For the face's state against the deepest, beside the enthalpy of segregation, in 15 cases (C, S, Si and H), rev-vdW-DF2 was off by a mean 0.29 eV (23% of their mean size), and by 56% in the changes between them, which missed our mark. The first figure is 25% in RPBE, 25% in BEEF-vdW and 30% in r²SCAN+rVV10. Those on a lattice site were off by 0.70 eV (50%) and 0.75 eV (79%), against measurements that we had marked beforehand as weak.", "In random samples, the differences between a case's states and tops moved by a mean 0.01 eV (1% of their mean size) and at most 0.10 eV, in 174 cases, with two more k-points each way in rev-vdW-DF2. Lone atoms' formation energies then moved by a mean 0.01 eV (1% of their mean size) and at most 0.14 eV, in 171 cases. The Bader charges' grid wasn't tested.", "Our DFT code, a second code with its own datasets, differed on the energies between states and tops by a mean 0.02 eV (1% of their mean size) and at most 0.14 eV, in 122 cases, and in r²SCAN+rVV10 by a mean 0.02 eV (1% of their mean size) and at most 0.15 eV, in 122 cases. It didn't repeat the formation energies.", "On lattice sites, a larger slab moved those differences in rev-vdW-DF2 by a mean 0.11 eV (13% of their mean size) and at most 0.53 eV, in 18 cases, and the formation energies by a mean 0.09 eV (5% of their mean size) and at most 0.59 eV, in 20 cases.", "Between the atoms, a larger slab moved those differences in rev-vdW-DF2 by a mean 0.08 eV (4% of their mean size) and at most 0.37 eV, in 9 cases, and the formation energies by a mean 0.05 eV (4% of their mean size) and at most 0.20 eV, in 9 cases.", "With three times the starts, on the same potential, 1 of 119 states and 1 of 15 tops were new or over 0.05 eV lower."], "sites": [{"site_under_the_outermost_atoms_Å": 0.0, "sublattice": "A", "the_guest_lies": "in the site", "formation_energy_eV": {"rev-vdW-DF2": -1.38, "RPBE": -0.96, "BEEF-vdW": -1.29, "r²SCAN+rVV10": -1.33, "range": "0.42 eV, 34% of their mean size", "signs": "agree"}, "energy_over_that_at_5.4_Å_eV": {"rev-vdW-DF2": -0.75, "RPBE": -0.86, "BEEF-vdW": -0.87, "r²SCAN+rVV10": -0.88, "range": "0.13 eV, 15% of their mean size", "signs": "agree"}, "in_rev-vdW-DF2": {"move_off_the_site_Å": 0.11, "height_over_the_clean_face's_outermost_atoms_Å": -0.11, "nearest_neighbours_Å": {"Si": [2.27], "Ti": [2.59, 2.59, 2.61, 2.61]}, "bader_charge_e": -1.18, "largest_move_of_a_film_atom_Å": 0.05, "it_and_its_neighbours_Å": "P 0.00 0.00 -0.11; Si -0.22 0.15 -2.36; Ti -0.36 2.38 -1.08; Ti -2.35 -0.51 -1.08; Ti 2.28 0.55 -1.27; Ti 0.29 -2.32 -1.27"}}, {"site_under_the_outermost_atoms_Å": 0.3, "sublattice": "B", "the_guest_lies": "in the site", "formation_energy_eV": {"rev-vdW-DF2": -1.2, "RPBE": -0.77, "BEEF-vdW": -1.11, "r²SCAN+rVV10": -1.17, "range": "0.43 eV, 40% of their mean size", "signs": "agree"}, "energy_over_that_at_5.1_Å_eV": {"rev-vdW-DF2": -0.76, "RPBE": -0.86, "BEEF-vdW": -0.89, "r²SCAN+rVV10": -0.89, "range": "0.13 eV, 15% of their mean size", "signs": "agree"}, "in_rev-vdW-DF2": {"move_off_the_site_Å": 0.11, "height_over_the_clean_face's_outermost_atoms_Å": -0.37, "nearest_neighbours_Å": {"Si": [2.4, 2.4], "Ti": [2.61, 2.72, 2.72]}, "bader_charge_e": -0.99, "largest_move_of_a_film_atom_Å": 0.07, "it_and_its_neighbours_Å": "P 0.00 0.00 -0.37; Si 1.58 1.05 -1.84; Si -0.43 -1.85 -1.84; Ti 2.07 -1.43 -1.06; Ti -0.57 2.50 -1.29; Ti -2.54 -0.35 -1.29"}}, {"site_under_the_outermost_atoms_Å": 5.1, "sublattice": "B", "the_guest_lies": "in the site", "formation_energy_eV": {"rev-vdW-DF2": -0.44, "RPBE": 0.09, "BEEF-vdW": -0.22, "r²SCAN+rVV10": -0.28, "range": "0.53 eV, 206% of their mean size", "signs": "differ"}, "in_rev-vdW-DF2": {"move_off_the_site_Å": 0.01, "height_over_the_clean_face's_outermost_atoms_Å": -5.08, "nearest_neighbours_Å": {"Si": [2.53, 2.53, 2.55, 2.55], "Ti": [2.61, 2.62, 2.62, 2.65]}, "bader_charge_e": -1.03, "largest_move_of_a_film_atom_Å": 0.05, "it_and_its_neighbours_Å": "P 0.00 0.00 -5.08; Si 0.34 1.94 -3.48; Si -1.69 -1.00 -3.48; Si 1.71 0.98 -6.69; Si -0.31 -1.94 -6.69; Ti -2.09 1.44 -4.49; Ti 2.42 0.43 -4.19; Ti 0.45 -2.42 -4.19; Ti -0.75 0.52 -7.57"}}, {"site_under_the_outermost_atoms_Å": 5.4, "sublattice": "A", "the_guest_lies": "in the site", "formation_energy_eV": {"rev-vdW-DF2": -0.62, "RPBE": -0.1, "BEEF-vdW": -0.41, "r²SCAN+rVV10": -0.46, "range": "0.52 eV, 131% of their mean size", "signs": "agree"}, "in_rev-vdW-DF2": {"move_off_the_site_Å": 0.12, "height_over_the_clean_face's_outermost_atoms_Å": -5.39, "nearest_neighbours_Å": {"Si": [2.37, 2.46], "Ti": [2.55, 2.55, 2.57, 2.57, 2.7, 2.7]}, "bader_charge_e": -1.32, "largest_move_of_a_film_atom_Å": 0.13, "it_and_its_neighbours_Å": "P 0.00 0.00 -5.39; Si 1.79 -1.24 -6.32; Si 0.54 -0.37 -3.02; Ti -2.19 -0.60 -4.22; Ti -0.22 2.26 -4.22; Ti -0.86 -1.51 -7.28; Ti 1.11 1.34 -7.28; Ti 0.51 -2.49 -4.48; Ti 2.51 0.40 -4.48"}}], "run_times": ["rev-vdW-DF2 single points on a crystal at several volumes in VASP, 2 runs (2 to 6 atoms): 395 to 1,139 s each on 16 vCPUs (AMD EPYC).", "RPBE single points on a crystal at several volumes in VASP, 2 runs (2 to 6 atoms): 23 to 303 s each on 16 vCPUs (AMD EPYC, Intel Xeon).", "BEEF-vdW single points on a crystal at several volumes in VASP, 2 runs (2 to 6 atoms): 395 to 1,017 s each on 16 vCPUs (AMD EPYC).", "r²SCAN+rVV10 single points on a crystal at several volumes in VASP, 2 runs (2 to 6 atoms): 367 to 1,072 s each on 16 vCPUs (AMD EPYC).", "a search with the learned potential PET-MAD, 5 runs (72 atoms): 45 to 70 s each on 16 vCPUs (AMD EPYC).", "rev-vdW-DF2 relaxation of a slab in VASP, with the learned potential PET-MAD choosing the steps, 6 runs (72 atoms): 470 to 910 s each on 16 vCPUs (AMD EPYC, Intel Xeon).", "rev-vdW-DF2 single point on a slab in VASP, with Bader's charges by critic2, 5 runs (72 atoms): 879 to 1,055 s each on 16 vCPUs (AMD EPYC, Intel Xeon).", "RPBE, BEEF-vdW and r²SCAN+rVV10 single points on a slab in VASP, 5 runs (72 atoms): 4,184 to 7,370 s each on 16 vCPUs (AMD EPYC, Intel Xeon).", "rev-vdW-DF2 test for spin in VASP, 5 runs (72 atoms): 830 to 1,086 s each on 16 vCPUs (AMD EPYC, Intel Xeon).", "rev-vdW-DF2 relaxation of a molecule, and its single points in four functionals, in VASP, 2 runs (2 to 4 atoms): 132 to 197 s each on 16 vCPUs (AMD EPYC)."]}